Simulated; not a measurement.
{"material": "Al₀.₈₇₅Ga₀.₁₂₅As/ZnSe on Ge(110)", "family": "junctions between semiconductors of different families", "design": {"substrate": "Ge", "face": "110", "first": "Al0.875Ga0.125As", "second": "ZnSe"}, "junction": "Al₀.₈₇₅Ga₀.₁₂₅As/ZnSe on Ge(110)", "substrate": "Ge", "face": "110", "method": "VASP. Each layer is strained to the substrate's lattice and relaxed in r²SCAN+rVV10. Its band edges are HSE06's, plus the shift that spin–orbit coupling gives the valence edge in r²SCAN. A superlattice of the two, relaxed in r²SCAN, lines them up. An alloy's conduction edge is the centre of its lowest unfolded valley. Its valence edge comes from the centre of its cell's three top levels, split again by the standard three-band formula, with its parents' calculated splitting under this strain and the cell's own strength of spin–orbit coupling.", "check_against_measurements": {"summary": "Against 14 measured junctions between families, the barrier for holes missed by 0.38 eV on average and by up to 0.75. Ten have germanium or its tin alloy as one side, six of them from one laboratory, and all ten steps came out too large in size. Only two join a III–V to a II–VI, and both came out about 0.2 eV too small. The other two, with silicon and copper chloride, came out 0.6 eV too small, and silicon-rich layers were left out of these rules after that was seen. Ten were measured on (001), where the offset depends on the interface's make-up, and all were calculated on (110). Barriers for electrons missed by 0.34 on average, their changes were no better than predicting none, and the gaps weren't scored.", "properties": {"barrier for holes": {"bar": "missed, with values 0.38 eV off on average against a bar of 0.34, though its error in a change is 0.17 where predicting no change has 0.49", "least_change_taken_as_resolved": "0.65 eV"}}, "failed": {"barrier for electrons": "an error in a change of 0.34 eV, against a bar of 0.17 and 0.33 for predicting no change"}}, "limits": "The atoms are at rest and the interfaces abrupt. Each layer is taken as coherent and uniform, whether or not it could be grown so. This method's gaps are mostly too small, by up to about 0.3 eV in cubic III–V compounds, 0.5 in cubic II–VI ones and 0.9 in ZnO, so it can close a narrow gap that is really open. Real interfaces between families mix and dope each other, which is left out. Against the centre of the top levels in cells of 256 atoms, in r²SCAN without spin–orbit coupling, an alloy's valence edge was mostly within 0.04 eV, but up to 0.12 too low in alloys of very unlike anions, whose highest, partly localised level lay up to 0.18 above it. The small cell also mixes the valleys, so the conduction edge can lie 0.3 eV above the cell's lowest level, and is then uncertain by about 0.1.", "definition": "A barrier is the step in energy that a carrier meets in passing from the first layer into the second, as the mean of the superlattice's two interfaces. For electrons it is the second layer's conduction edge less the first's, and for holes the first layer's valence edge less the second's.", "barriers_eV": {"HSE06": {"electrons": -0.222, "holes": 0.611}, "HSE06 with spin–orbit coupling": {"electrons": -0.222, "holes": 0.582}}, "alignment_as_calculated": "of type II, with electrons in the second layer and holes in the first, whose edges lie 1.74 eV apart, though its smaller barrier is near enough to zero for the method's error to change the type", "first_layer": {"material": "Al0.875Ga0.125As", "cell": "one special quasirandom structure of 32 atoms", "unstrained_a_by_Vegards_law_A": 5.664, "mean_strain_in_plane_percent": -0.25, "strain_along_growth_axis_percent": 0.17, "mean_tensile_stress_in_plane_GPa": -0.4, "mean_bond_lengths_A": {"Al–As": 2.45, "Ga–As": 2.452}, "band_gap_eV": {"HSE06": 2.052, "HSE06 with spin–orbit coupling": 1.959}, "HSE06_valleys_above_conduction_edge_eV": {"X": [0.02, 0.01, 0.0], "Δ": [0.14, 0.14, 0.12], "Γ": [0.64], "L": [0.7, 0.7, 0.66, 0.67]}, "splitting_of_top_two_valence_bands_from_its_parents_under_this_strain_eV": 0.021, "small_cells_own_highest_level_above_the_valence_edge_eV": -0.002, "structure_before_relaxing": {"cell_A": [[7.99, 0.0, 0.0], [0.0, 11.3, 0.0], [0.0, 0.0, 8.022]], "symbols": ["Al", "As", "Al", "As", "Al", "As", "Al", "As", "Al", "As", "Al", "As", "Al", "As", "Al", "As", "Al", "As", "Al", "As", "Ga", "As", "Al", "As", "Al", "As", "Al", "As", "Al", "As", "Ga", "As"], "positions_A": [[0.0, 0.0, 1.003], [0.0, 1.412, 3.008], [1.998, 2.825, 3.008], [1.998, 4.238, 1.003], [0.0, 0.0, 5.014], [0.0, 1.412, 7.019], [1.998, 2.825, 7.019], [1.998, 4.238, 5.014], [0.0, 5.65, 1.003], [0.0, 7.062, 3.008], [1.998, 8.475, 3.008], [1.998, 9.888, 1.003], [0.0, 5.65, 5.014], [0.0, 7.062, 7.019], [1.998, 8.475, 7.019], [1.998, 9.888, 5.014], [3.995, 0.0, 1.003], [3.995, 1.412, 3.008], [5.993, 2.825, 3.008], [5.993, 4.238, 1.003], [3.995, 0.0, 5.014], [3.995, 1.412, 7.019], [5.993, 2.825, 7.019], [5.993, 4.238, 5.014], [3.995, 5.65, 1.003], [3.995, 7.062, 3.008], [5.993, 8.475, 3.008], [5.993, 9.888, 1.003], [3.995, 5.65, 5.014], [3.995, 7.062, 7.019], [5.993, 8.475, 7.019], [5.993, 9.888, 5.014]]}, "structure_after_relaxing": {"cell_A": [[7.99, 0.0, 0.0], [0.0, 11.3, 0.0], [0.0, 0.0, 8.024]], "symbols": ["Al", "As", "Al", "As", "Al", "As", "Al", "As", "Al", "As", "Al", "As", "Al", "As", "Al", "As", "Al", "As", "Al", "As", "Ga", "As", "Al", "As", "Al", "As", "Al", "As", "Al", "As", "Ga", "As"], "positions_A": [[0.001, 0.001, 1.002], [-0.001, 1.41, 3.009], [1.997, 2.826, 3.011], [1.998, 4.236, 1.002], [0.001, 0.004, 5.017], [0.0, 1.412, 7.022], [1.997, 2.826, 7.019], [1.998, 4.238, 5.016], [-0.002, 5.652, 1.004], [0.0, 7.062, 3.01], [1.999, 8.477, 3.008], [1.997, 9.886, 1.003], [-0.002, 5.652, 5.014], [0.003, 7.061, 7.02], [1.999, 8.48, 7.022], [1.995, 9.885, 5.015], [3.994, -0.002, 1.001], [3.996, 1.411, 3.007], [5.993, 2.826, 3.011], [5.992, 4.235, 1.003], [3.995, -0.0, 5.016], [3.995, 1.413, 7.023], [5.993, 2.826, 7.019], [5.993, 4.236, 5.015], [3.997, 5.652, 1.004], [3.994, 7.061, 3.009], [5.991, 8.474, 3.008], [5.993, 9.887, 1.005], [3.997, 5.652, 5.014], [3.992, 7.059, 7.021], [5.991, 8.477, 7.021], [5.996, 9.886, 5.012]]}}, "second_layer": {"material": "ZnSe", "cell": "four atoms", "unstrained_a_by_Vegards_law_A": 5.647, "mean_strain_in_plane_percent": 0.05, "strain_along_growth_axis_percent": -0.03, "mean_tensile_stress_in_plane_GPa": 0.1, "mean_bond_lengths_A": {"Zn–Se": 2.446}, "band_gap_eV": {"HSE06": 2.442, "HSE06 with spin–orbit coupling": 2.319}, "HSE06_valleys_above_conduction_edge_eV": {"Γ": [0.0], "L": [1.22, 1.22, 1.22, 1.22], "X": [1.38, 1.38, 1.39], "Δ": [1.51, 1.51, 1.51]}, "r2SCAN_splitting_of_top_two_valence_bands_eV": 0.002, "structure_before_relaxing": {"cell_A": [[3.995, 0.0, 0.0], [0.0, 5.65, 0.0], [0.0, 0.0, 3.992]], "symbols": ["Zn", "Se", "Zn", "Se"], "positions_A": [[0.0, 0.0, 0.998], [0.0, 1.412, 2.994], [1.998, 2.825, 2.994], [1.998, 4.238, 0.998]]}, "structure_after_relaxing": {"cell_A": [[3.995, 0.0, 0.0], [0.0, 5.65, 0.0], [0.0, 0.0, 3.992]], "symbols": ["Zn", "Se", "Zn", "Se"], "positions_A": [[0.0, 0.0, 0.998], [0.0, 1.412, 2.994], [1.998, 2.825, 2.994], [1.998, 4.238, 0.998]]}}, "superlattice_before_relaxing": {"cell_A": [[7.99, 0.0, 0.0], [0.0, 11.3, 0.0], [0.0, 0.0, 32.015]], "symbols": ["Al", "As", "Al", "As", "Al", "As", "Al", "As", "Al", "As", "Al", "As", "Al", "As", "Al", "As", "Al", "As", "Al", "As", "Ga", "As", "Al", "As", "Al", "As", "Al", "As", "Al", "As", "Ga", "As", "Al", "As", "Al", "As", "Al", "As", "Al", "As", "Al", "As", "Al", "As", "Al", "As", "Al", "As", "Al", "As", "Al", "As", "Ga", "As", "Al", "As", "Al", "As", "Al", "As", "Al", "As", "Ga", "As", "Zn", "Se", "Zn", "Se", "Zn", "Se", "Zn", "Se", "Zn", "Se", "Zn", "Se", "Zn", "Se", "Zn", "Se", "Zn", "Se", "Zn", "Se", "Zn", "Se", "Zn", "Se", "Zn", "Se", "Zn", "Se", "Zn", "Se", "Zn", "Se", "Zn", "Se", "Zn", "Se", "Zn", "Se", "Zn", "Se", "Zn", "Se", "Zn", "Se", "Zn", "Se", "Zn", "Se", "Zn", "Se", "Zn", "Se", "Zn", "Se", "Zn", "Se", "Zn", "Se", "Zn", "Se", "Zn", "Se", "Zn", "Se"], "positions_A": [[0.001, 0.001, 1.002], [7.989, 1.41, 3.009], [1.997, 2.826, 3.011], [1.998, 4.236, 1.002], [0.001, 0.004, 5.017], [0.0, 1.412, 7.022], [1.997, 2.826, 7.019], [1.998, 4.238, 5.016], [7.989, 5.652, 1.004], [0.0, 7.062, 3.01], [1.999, 8.477, 3.008], [1.997, 9.886, 1.003], [7.989, 5.652, 5.014], [0.003, 7.061, 7.02], [1.999, 8.48, 7.022], [1.995, 9.885, 5.015], [3.994, 11.298, 1.001], [3.996, 1.411, 3.007], [5.993, 2.826, 3.011], [5.992, 4.235, 1.003], [3.995, 11.3, 5.016], [3.995, 1.413, 7.023], [5.993, 2.826, 7.019], [5.993, 4.236, 5.015], [3.997, 5.652, 1.004], [3.994, 7.061, 3.009], [5.991, 8.474, 3.008], [5.993, 9.887, 1.005], [3.997, 5.652, 5.014], [3.992, 7.059, 7.021], [5.991, 8.477, 7.021], [5.996, 9.886, 5.012], [0.001, 0.001, 9.026], [7.989, 1.41, 11.033], [1.997, 2.826, 11.035], [1.998, 4.236, 9.026], [0.001, 0.004, 13.041], [0.0, 1.412, 15.046], [1.997, 2.826, 15.043], [1.998, 4.238, 13.04], [7.989, 5.652, 9.028], [0.0, 7.062, 11.034], [1.999, 8.477, 11.032], [1.997, 9.886, 9.027], [7.989, 5.652, 13.038], [0.003, 7.061, 15.044], [1.999, 8.48, 15.046], [1.995, 9.885, 13.039], [3.994, 11.298, 9.025], [3.996, 1.411, 11.031], [5.993, 2.826, 11.035], [5.992, 4.235, 9.027], [3.995, 11.3, 13.04], [3.995, 1.413, 15.047], [5.993, 2.826, 15.043], [5.993, 4.236, 13.039], [3.997, 5.652, 9.028], [3.994, 7.061, 11.033], [5.991, 8.474, 11.032], [5.993, 9.887, 9.029], [3.997, 5.652, 13.038], [3.992, 7.059, 15.045], [5.991, 8.477, 15.045], [5.996, 9.886, 13.036], [7.99, 0.0, 17.046], [7.99, 1.412, 19.042], [1.998, 2.825, 19.042], [1.998, 4.238, 17.046], [7.99, 0.0, 21.038], [7.99, 1.412, 23.034], [1.998, 2.825, 23.034], [1.998, 4.238, 21.038], [7.99, 0.0, 25.029], [7.99, 1.412, 27.025], [1.998, 2.825, 27.025], [1.998, 4.238, 25.029], [7.99, 0.0, 29.021], [7.99, 1.412, 31.017], [1.998, 2.825, 31.017], [1.998, 4.238, 29.021], [7.99, 5.65, 17.046], [7.99, 7.062, 19.042], [1.998, 8.475, 19.042], [1.998, 9.888, 17.046], [7.99, 5.65, 21.038], [7.99, 7.062, 23.034], [1.998, 8.475, 23.034], [1.998, 9.888, 21.038], [7.99, 5.65, 25.029], [7.99, 7.062, 27.025], [1.998, 8.475, 27.025], [1.998, 9.888, 25.029], [7.99, 5.65, 29.021], [7.99, 7.062, 31.017], [1.998, 8.475, 31.017], [1.998, 9.888, 29.021], [3.995, 0.0, 17.046], [3.995, 1.412, 19.042], [5.993, 2.825, 19.042], [5.993, 4.238, 17.046], [3.995, 0.0, 21.038], [3.995, 1.412, 23.034], [5.993, 2.825, 23.034], [5.993, 4.238, 21.038], [3.995, 0.0, 25.029], [3.995, 1.412, 27.025], [5.993, 2.825, 27.025], [5.993, 4.238, 25.029], [3.995, 0.0, 29.021], [3.995, 1.412, 31.017], [5.993, 2.825, 31.017], [5.993, 4.238, 29.021], [3.995, 5.65, 17.046], [3.995, 7.062, 19.042], [5.993, 8.475, 19.042], [5.993, 9.888, 17.046], [3.995, 5.65, 21.038], [3.995, 7.062, 23.034], [5.993, 8.475, 23.034], [5.993, 9.888, 21.038], [3.995, 5.65, 25.029], [3.995, 7.062, 27.025], [5.993, 8.475, 27.025], [5.993, 9.888, 25.029], [3.995, 5.65, 29.021], [3.995, 7.062, 31.017], [5.993, 8.475, 31.017], [5.993, 9.888, 29.021]]}, "superlattice_after_relaxing": {"cell_A": [[7.99, 0.0, 0.0], [0.0, 11.3, 0.0], [0.0, 0.0, 32.015]], "symbols": ["Al", "As", "Al", "As", "Al", "As", "Al", "As", "Al", "As", "Al", "As", "Al", "As", "Al", "As", "Al", "As", "Al", "As", "Ga", "As", "Al", "As", "Al", "As", "Al", "As", "Al", "As", "Ga", "As", "Al", "As", "Al", "As", "Al", "As", "Al", "As", "Al", "As", "Al", "As", "Al", "As", "Al", "As", "Al", "As", "Al", "As", "Ga", "As", "Al", "As", "Al", "As", "Al", "As", "Al", "As", "Ga", "As", "Zn", "Se", "Zn", "Se", "Zn", "Se", "Zn", "Se", "Zn", "Se", "Zn", "Se", "Zn", "Se", "Zn", "Se", "Zn", "Se", "Zn", "Se", "Zn", "Se", "Zn", "Se", "Zn", "Se", "Zn", "Se", "Zn", "Se", "Zn", "Se", "Zn", "Se", "Zn", "Se", "Zn", "Se", "Zn", "Se", "Zn", "Se", "Zn", "Se", "Zn", "Se", "Zn", "Se", "Zn", "Se", "Zn", "Se", "Zn", "Se", "Zn", "Se", "Zn", "Se", "Zn", "Se", "Zn", "Se", "Zn", "Se"], "positions_A": [[-0.001, 0.018, 1.049], [7.989, 1.489, 3.004], [1.997, 2.907, 3.02], [1.997, 4.285, 1.007], [0.001, 0.08, 5.014], [0.0, 1.486, 7.019], [1.997, 2.9, 7.027], [1.997, 4.312, 5.027], [7.99, 5.667, 1.049], [-0.0, 7.14, 3.004], [1.998, 8.558, 3.015], [1.997, 9.937, 1.005], [7.988, 5.727, 5.011], [0.004, 7.134, 7.018], [1.999, 8.554, 7.03], [1.994, 9.957, 5.026], [3.994, 11.318, 1.051], [3.995, 1.491, 3.005], [5.992, 2.906, 3.018], [5.991, 4.286, 1.006], [3.996, 11.373, 5.017], [3.995, 1.487, 7.023], [5.993, 2.9, 7.027], [5.993, 4.309, 5.026], [3.994, 5.667, 1.048], [3.994, 7.138, 3.003], [5.99, 8.555, 3.015], [5.992, 9.937, 1.007], [3.996, 5.726, 5.011], [3.992, 7.133, 7.018], [5.992, 8.551, 7.029], [5.997, 9.958, 5.023], [0.001, 0.075, 9.022], [7.989, 1.483, 11.026], [1.997, 2.898, 11.039], [1.998, 4.309, 9.033], [0.003, 0.089, 13.04], [0.0, 1.463, 15.05], [1.998, 2.841, 15.003], [1.998, 4.31, 13.048], [7.989, 5.725, 9.023], [0.001, 7.134, 11.026], [1.999, 8.551, 11.039], [1.997, 9.96, 9.035], [7.992, 5.728, 13.031], [0.013, 7.105, 15.043], [2.0, 8.506, 15.005], [1.995, 9.965, 13.046], [3.994, 11.371, 9.022], [3.997, 1.486, 11.022], [5.994, 2.9, 11.041], [5.992, 4.308, 9.034], [3.995, 11.386, 13.037], [3.997, 1.462, 15.052], [5.994, 2.842, 15.0], [5.993, 4.314, 13.047], [3.997, 5.725, 9.023], [3.994, 7.133, 11.026], [5.991, 8.546, 11.033], [5.993, 9.962, 9.036], [3.995, 5.728, 13.031], [3.984, 7.103, 15.045], [5.992, 8.466, 14.962], [5.996, 9.969, 13.035], [7.98, 0.008, 16.969], [7.991, 1.328, 19.045], [1.998, 2.735, 19.039], [2.0, 4.19, 17.045], [7.99, -0.077, 21.041], [7.99, 1.337, 23.036], [1.998, 2.75, 23.024], [1.998, 4.161, 21.027], [7.99, -0.076, 25.031], [7.99, 1.334, 27.033], [1.997, 2.748, 27.019], [1.997, 4.161, 25.023], [7.989, -0.09, 29.023], [7.989, 1.363, 31.019], [1.997, 2.838, 31.098], [1.997, 4.152, 29.018], [7.989, 5.663, 16.971], [7.99, 6.979, 19.045], [1.998, 8.385, 19.036], [1.998, 9.844, 17.047], [7.991, 5.574, 21.04], [7.99, 6.987, 23.036], [1.998, 8.4, 23.023], [1.998, 9.811, 21.025], [7.99, 5.574, 25.031], [7.99, 6.984, 27.033], [1.997, 8.398, 27.019], [1.997, 9.811, 25.022], [7.99, 5.561, 29.023], [7.989, 7.012, 31.02], [1.997, 8.488, 31.097], [1.997, 9.802, 29.018], [4.007, 0.006, 16.968], [3.996, 1.328, 19.044], [5.993, 2.735, 19.041], [5.993, 4.187, 17.045], [3.996, -0.077, 21.04], [3.995, 1.337, 23.036], [5.993, 2.75, 23.024], [5.993, 4.161, 21.027], [3.995, -0.076, 25.031], [3.995, 1.334, 27.033], [5.992, 2.748, 27.019], [5.992, 4.161, 25.023], [3.994, -0.089, 29.023], [3.994, 1.363, 31.021], [5.992, 2.838, 31.097], [5.992, 4.152, 29.017], [3.999, 5.663, 16.973], [3.998, 6.98, 19.046], [5.994, 8.393, 19.028], [5.994, 9.837, 17.04], [3.996, 5.574, 21.04], [3.995, 6.987, 23.036], [5.993, 8.4, 23.023], [5.993, 9.81, 21.025], [3.995, 5.574, 25.031], [3.995, 6.984, 27.033], [5.992, 8.398, 27.019], [5.992, 9.811, 25.023], [3.994, 5.56, 29.022], [3.994, 7.013, 31.019], [5.992, 8.488, 31.098], [5.992, 9.801, 29.018]]}, "run_times": ["r²SCAN+rVV10 relaxation of a strained layer in VASP, 2 runs (4 to 32 atoms): 89 to 501 s each on 16 vCPUs (AMD EPYC).", "r²SCAN and HSE06 levels of a strained layer in VASP, 2 runs (4 to 32 atoms): 162 to 720 s each on 16 vCPUs (AMD EPYC).", "r²SCAN levels of a strained layer, without and with spin–orbit coupling, in VASP, 2 runs (4 to 32 atoms): 37 to 390 s each on 16 vCPUs (AMD EPYC, Intel Xeon).", "r²SCAN relaxation of the superlattice in VASP (128 atoms): 5,165 s on 60 vCPUs (Intel Xeon)."]}